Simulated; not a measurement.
{"material": "amorphous Sc₀.₉Hf₀.₁O₁.₅₅ on monolayer MoS₂", "family": "amorphous insulators on monolayer channels", "design": {"channel": "MoS2", "host": "Sc", "guest": "Hf", "share": 0.1, "nitrogen": 0}, "what": "one cell of amorphous Sc₀.₉Hf₀.₁O₁.₅₅", "formula": "Hf4Sc36O62", "method": "Quenched from the melt with the learned potential PET-MAD, which also gave the vibrations, and relaxed with its cell in r²SCAN (our DFT code). The gap with vibrations is from one snapshot, so its difference from the gap at rest is noisy. A gap is at Γ. It passes over one filled level for every 20 anions, and up to as many empty ones that are spread over fewer than ten atoms. Our DFT code is version 0.2.0, and VASP is version 6.6.1, in our patched build r10. PET-MAD gives forces in two ways, as the gradient of its energy and by a quicker direct prediction, which needn't agree with it. This cell was quenched with the gradient, and the glasses in the method's own check against measurements with the direct forces. The optical permittivity is from r²SCAN in VASP.", "check_against_measurements": {"summary": "This method failed its check, against 20 barriers for holes by photoemission on MoS₂ and WS₂ of one or more layers. A change of insulator was 1.31 eV off (root mean square), where 0.5 was allowed and predicting no change gives 1.28. The values were 1.0 eV off, and the worst, one each of TiO₂ and ZnO, 2.5 eV. Three changes of channel on silica were 0.95 eV off, against 0.57. Six conduction edges by internal photoemission were from 0.4 eV too low to 1.4 eV too high. These figures are from before hydrogen was tethered to the anions in the melt. The channel's gap, which the barrier for electrons subtracts, is unchecked, as are the density, the permittivity and the bonds.", "properties": {}}, "caveats": ["By our own rule, a cell is partly crystallised if its cations' strongest Bragg peak is over half a perfect crystal's. Glassy ones have 0.15 to 0.4 of it, and some lie between.", "The hybrid's gaps of these glasses can miss those of real films by about 2 eV either way. Silica's is 9.9 eV against a measured 8.9 (Afanas'ev and Stesmans, 2000)."], "quench_ps": 13.8, "partly_crystallised": false, "density_g_cm3": 4.433, "optical_permittivity_zz": 4.282, "gap_ev": {"r2scan": 4.159, "hse06": 5.326, "dielectric_dependent_pbe0": 5.922, "dielectric_dependent_pbe0_with_vibrations": 5.534}, "cations": {"Hf": {"anions_around": 6.0, "median_bond_angstrom": 2.075}, "Sc": {"anions_around": 6.028, "median_bond_angstrom": 2.117}}, "largest_force_left_ev_angstrom": 0.019, "structure_from_learned_potential": {"lattice_angstrom": [[10.772, 0.0, 0.0], [0.0, 10.772, 0.0], [0.0, 0.0, 10.772]], "sites_fractional": [["Hf", 0.142, 0.5613, 0.9214], ["Sc", 0.308, 0.2918, 0.0043], ["O", 0.8845, 0.8529, 0.4359], ["Sc", 0.6199, 0.5604, 0.0103], ["Sc", 0.848, 0.0028, 0.5581], ["O", 0.4885, 0.6258, 0.4104], ["O", 0.0241, 0.716, 0.6178], ["Sc", 0.3405, 0.4907, 0.4692], ["O", 0.7606, 0.6236, 0.1535], ["O", 0.6666, 0.3705, 0.621], ["Hf", 0.8918, 0.6997, 0.0374], ["O", 0.5586, 0.2162, 0.8937], ["O", 0.2509, 0.1291, 0.3987], ["Sc", 0.7576, 0.494, 0.7422], ["Sc", 0.374, 0.0754, 0.5626], ["Sc", 0.9952, 0.8521, 0.7832], ["Sc", 0.3799, 0.8367, 0.805], ["Sc", 0.2902, 0.9565, 0.3206], ["O", 0.4907, 0.3615, 0.4109], ["O", 0.8962, 0.1598, 0.9636], ["Sc", 0.6885, 0.7985, 0.8193], ["O", 0.3776, 0.023, 0.7674], ["O", 0.0023, 0.5206, 0.3214], ["O", 0.1949, 0.3767, 0.5344], ["O", 0.2267, 0.4558, 0.0511], ["Sc", 0.1099, 0.4029, 0.1935], ["O", 0.4449, 0.4745, 0.6235], ["O", 0.9704, 0.0977, 0.4205], ["Hf", 0.826, 0.4738, 0.2636], ["O", 0.1117, 0.4919, 0.7574], ["Sc", 0.1023, 0.2007, 0.5073], ["Sc", 0.4249, 0.5728, 0.7863], ["O", 0.7489, 0.1025, 0.6918], ["Sc", 0.1909, 0.3205, 0.7303], ["Sc", 0.1129, 0.6774, 0.3064], ["O", 0.2942, 0.6532, 0.8952], ["O", 0.4205, 0.2092, 0.1365], ["O", 0.1961, 0.6157, 0.4726], ["O", 0.9346, 0.3168, 0.1998], ["Sc", 0.6338, 0.7166, 0.2832], ["Sc", 0.6196, 0.2298, 0.4888], ["O", 0.1692, 0.2105, 0.8921], ["O", 0.0524, 0.7232, 0.9314], ["O", 0.3698, 0.708, 0.6603], ["Sc", 0.0627, 0.1051, 0.0635], ["O", 0.7469, 0.3427, 0.3676], ["O", 0.7259, 0.4, 0.0918], ["O", 0.1454, 0.8448, 0.3918], ["O", 0.5316, 0.7178, 0.8954], ["O", 0.0094, 0.2794, 0.6495], ["Sc", 0.1796, 0.8387, 0.0496], ["O", 0.3569, 0.8988, 0.5011], ["Sc", 0.5833, 0.2677, 0.0698], ["Sc", 0.8795, 0.3467, 0.0066], ["O", 0.6803, 0.875, 0.1669], ["O", 0.4426, 0.9198, 0.2262], ["Sc", 0.5736, 0.0603, 0.7799], ["O", 0.1576, 0.9726, 0.1821], ["O", 0.1715, 0.2393, 0.141], ["Sc", 0.9965, 0.9311, 0.3042], ["O", 0.7774, 0.6284, 0.8936], ["O", 0.8473, 0.8568, 0.9418], ["O", 0.6622, 0.6513, 0.6256], ["O", 0.7296, 0.0888, 0.425], ["O", 0.2829, 0.4348, 0.2875], ["O", 0.2297, 0.6844, 0.1669], ["O", 0.0892, 0.9678, 0.9399], ["Sc", 0.3716, 0.2497, 0.3081], ["Sc", 0.5178, 0.333, 0.7449], ["Sc", 0.3664, 0.5518, 0.1572], ["Sc", 0.611, 0.502, 0.4953], ["O", 0.7479, 0.6017, 0.3913], ["O", 0.5889, 0.4814, 0.8374], ["O", 0.4786, 0.4357, 0.0627], ["O", 0.6236, 0.8464, 0.4173], ["O", 0.5099, 0.1787, 0.6363], ["O", 0.2221, 0.1517, 0.6415], ["O", 0.9938, 0.0251, 0.7017], ["O", 0.8226, 0.84, 0.6823], ["O", 0.5587, 0.8819, 0.7009], ["Sc", 0.6004, 0.9969, 0.3041], ["Sc", 0.507, 0.8499, 0.0615], ["Hf", 0.8363, 0.7084, 0.5468], ["Sc", 0.5118, 0.7767, 0.5477], ["O", 0.9856, 0.5107, 0.0446], ["O", 0.8461, 0.3622, 0.831], ["O", 0.344, 0.382, 0.8272], ["O", 0.1891, 0.8623, 0.7384], ["O", 0.8775, 0.5302, 0.5969], ["O", 0.4852, 0.1166, 0.3985], ["Sc", 0.8352, 0.1776, 0.2935], ["Sc", 0.8951, 0.1877, 0.7679], ["O", 0.3426, 0.887, 0.9839], ["O", 0.5153, 0.6707, 0.1396], ["Sc", 0.1899, 0.0439, 0.7949], ["Sc", 0.2069, 0.7806, 0.5687], ["Sc", 0.7711, 0.0016, 0.0514], ["Sc", 0.0591, 0.5168, 0.5786], ["O", 0.9893, 0.7718, 0.1858], ["O", 0.6222, 0.9545, 0.9333], ["O", 0.6839, 0.1345, 0.17], ["O", 0.9149, 0.042, 0.1776]]}, "structure_after_r2scan": {"lattice_angstrom": [[10.853, -0.231, -0.073], [-0.231, 10.949, 0.114], [-0.073, 0.114, 10.485]], "sites_fractional": [["Hf", 0.1281, 0.5636, 0.9119], ["Sc", 0.3077, 0.304, 0.0169], ["O", 0.8754, 0.848, 0.4253], ["Sc", 0.6179, 0.5611, 0.0139], ["Sc", 0.8352, 1.0, 0.5505], ["O", 0.4884, 0.6314, 0.4143], ["O", 0.022, 0.7468, 0.6276], ["Sc", 0.3358, 0.4935, 0.4659], ["O", 0.7592, 0.6278, 0.1522], ["O", 0.6668, 0.3763, 0.6179], ["Hf", 0.8925, 0.6998, 0.0308], ["O", 0.5766, 0.2159, 0.8942], ["O", 0.2441, 0.1132, 0.4159], ["Sc", 0.7585, 0.4984, 0.7426], ["Sc", 0.3751, 0.072, 0.5685], ["Sc", 0.0039, 0.8703, 0.7731], ["Sc", 0.3921, 0.8345, 0.7993], ["Sc", 0.2895, 0.9547, 0.3244], ["O", 0.4852, 0.3643, 0.4083], ["O", 0.9049, 0.167, 0.9583], ["Sc", 0.6897, 0.7969, 0.8156], ["O", 0.402, 0.0192, 0.7673], ["O", 0.0001, 0.5119, 0.3324], ["O", 0.2089, 0.358, 0.5257], ["O", 0.2007, 0.4491, 0.0443], ["Sc", 0.1092, 0.3979, 0.2049], ["O", 0.4446, 0.4755, 0.6256], ["O", 0.9627, 0.0895, 0.4144], ["Hf", 0.8231, 0.4743, 0.2636], ["O", 0.1303, 0.4884, 0.7453], ["Sc", 0.0958, 0.1584, 0.532], ["Sc", 0.4225, 0.5646, 0.7939], ["O", 0.7542, 0.1034, 0.6915], ["Sc", 0.2055, 0.3162, 0.7291], ["Sc", 0.1108, 0.6751, 0.3104], ["O", 0.2985, 0.631, 0.923], ["O", 0.4181, 0.2135, 0.142], ["O", 0.1861, 0.6061, 0.4825], ["O", 0.9315, 0.3184, 0.1957], ["Sc", 0.6386, 0.7196, 0.2851], ["Sc", 0.6145, 0.2374, 0.4777], ["O", 0.1799, 0.2047, 0.9087], ["O", 0.0538, 0.7285, 0.9221], ["O", 0.3647, 0.7019, 0.6677], ["Sc", 0.0668, 0.11, 0.0634], ["O", 0.7461, 0.337, 0.3603], ["O", 0.7214, 0.4044, 0.0902], ["O", 0.1434, 0.8391, 0.3947], ["O", 0.5279, 0.715, 0.8931], ["O", 0.0155, 0.2888, 0.6363], ["Sc", 0.1706, 0.8408, 0.053], ["O", 0.3599, 0.8949, 0.505], ["Sc", 0.5818, 0.2671, 0.0738], ["Sc", 0.8731, 0.3479, 0.0043], ["O", 0.6723, 0.879, 0.1686], ["O", 0.4358, 0.9215, 0.2212], ["Sc", 0.5872, 0.0633, 0.778], ["O", 0.1567, 0.9765, 0.1821], ["O", 0.1769, 0.2392, 0.1705], ["Sc", 0.9961, 0.928, 0.3018], ["O", 0.7735, 0.6317, 0.89], ["O", 0.8445, 0.8583, 0.944], ["O", 0.6696, 0.6516, 0.6293], ["O", 0.721, 0.0933, 0.4232], ["O", 0.2828, 0.4495, 0.2793], ["O", 0.2281, 0.6942, 0.1716], ["O", 0.0864, 0.9717, 0.9374], ["Sc", 0.3541, 0.2505, 0.3141], ["Sc", 0.5224, 0.3318, 0.7449], ["Sc", 0.3526, 0.5656, 0.1293], ["Sc", 0.6014, 0.5081, 0.4989], ["O", 0.7475, 0.5964, 0.393], ["O", 0.5898, 0.4813, 0.8389], ["O", 0.467, 0.4395, 0.058], ["O", 0.6211, 0.8509, 0.4159], ["O", 0.5151, 0.1811, 0.6333], ["O", 0.2332, 0.1455, 0.6662], ["O", 0.992, 0.0412, 0.6704], ["O", 0.8223, 0.8472, 0.6806], ["O", 0.5643, 0.8798, 0.6954], ["Sc", 0.5929, 0.0001, 0.3022], ["Sc", 0.5024, 0.8491, 0.0624], ["Hf", 0.8439, 0.7109, 0.5523], ["Sc", 0.5076, 0.7768, 0.5439], ["O", 0.9729, 0.5184, 0.0368], ["O", 0.8535, 0.3656, 0.8216], ["O", 0.3541, 0.3708, 0.8305], ["O", 0.2001, 0.8778, 0.7368], ["O", 0.8917, 0.5392, 0.6062], ["O", 0.4761, 0.1187, 0.3916], ["Sc", 0.836, 0.1745, 0.2895], ["Sc", 0.8993, 0.194, 0.762], ["O", 0.3334, 0.8914, 0.9735], ["O", 0.5137, 0.6722, 0.141], ["Sc", 0.2322, 0.0399, 0.8304], ["Sc", 0.2029, 0.7746, 0.5764], ["Sc", 0.7695, 0.9988, 0.0488], ["Sc", 0.0536, 0.4734, 0.5615], ["O", 0.9937, 0.7709, 0.183], ["O", 0.6198, 0.9498, 0.9316], ["O", 0.6851, 0.1333, 0.1628], ["O", 0.9144, 0.0406, 0.1732]]}, "run_times": ["r²SCAN and HSE06 on the channel in our DFT code, 2 runs (3 to 12 atoms): 8 to 30 s each on 16 vCPUs (AMD EPYC, Intel Xeon).", "melt and quench of the film with PET-MAD, 16 runs (132 atoms): 2,021 to 2,594 s each on 4 vCPUs (AMD EPYC).", "relaxation of the sheet on the film with PET-MAD and D3, 16 runs (168 atoms): 514 to 681 s each on 4 vCPUs (AMD EPYC).", "r²SCAN+rVV10 relaxation of the stack in our DFT code, 16 runs (168 atoms): 72 to 140 s each on 16 vCPUs (AMD EPYC, Intel Xeon).", "melt, quench and vibrations of the glass with PET-MAD, on its energy's gradient, 6 runs (102 atoms): 3,216 to 3,422 s each on 4 vCPUs (AMD EPYC).", "r²SCAN relaxation of the glass in our DFT code, 6 runs (102 atoms): 99 to 364 s each on 16 vCPUs (AMD EPYC, Intel Xeon).", "levels of the glass in our DFT code, once with HSE06 and twice with dielectric-dependent PBE0, 6 runs (102 atoms): 212 to 529 s each on 16 vCPUs (AMD EPYC, Intel Xeon)."]}